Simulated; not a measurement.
{"formula": "Ba3ZnSn3", "space_group": "C2/m", "property": "Bader charges", "method": {"name": "r²SCAN, with Bader's analysis of the density", "program": "our DFT code", "known_error": "In our tests on over 100 crystals, our DFT code's and VASP's mean charges of an element differed by 0.01 e in the median, and by about 0.3 e at most, in perchlorates, where our DFT code's match a calculation with all the electrons."}, "notes": ["Sites are numbered by element in the order of the structure's list, and are given only where an element's atoms differ by 0.05 e or more.", "A Bader charge is not an oxidation state: in a salt it's usually smaller, and in an alloy it also counts how the atoms share the space.", "Our own script averages the atoms' charges, and gives any maximum of the density on a bond between two like atoms of a non-metal or metalloid to those atoms.", "Electrons between the atoms, as in an electride, count as an atom's unless the density has a maximum there.", "The values leave out spin–orbit coupling."], "caution": "The crystal's structure or ground state is in some doubt; see the notes after the results.", "structure": {"cell": {"a": 12.202, "b": 5.261, "c": 16.556, "beta": 111.81}, "sites": [["Ba", "4i", 0.0401, 0, 0.3856], ["Ba", "4i", 0.0938, 0, 0.9209], ["Ba", "4i", 0.2493, 0, 0.2309], ["Zn", "4i", 0.2601, 0, 0.6002], ["Sn", "4i", 0.3635, 0, 0.4645], ["Sn", "4i", 0.3872, 0, 0.9222], ["Sn", "4i", 0.448, 0, 0.7624]], "relaxed_in": "r²SCAN", "starting_structure": "a calculated one from the Alexandria database"}, "values": {"mean_charges_e": {"Ba": 1.19, "Zn": -0.23, "Sn": -1.11}, "charges_of_unlike_sites_e": {"Sn1": -0.84, "Sn2": -1.2, "Sn3": -1.29}, "mean_basin_volumes_Å3": {"Ba": 31.3, "Zn": 24.1, "Sn": 42.9}}, "ground_state": {"method": "r²SCAN", "program": "our DFT code", "energy_above_hull_meV_per_atom": 43, "magnetic_order": "none"}, "notes_on_the_results": {"notes": ["The remaining notes are on the crystal's structure and ground state.", "The ground state's bands, in r²SCAN, touch or overlap only slightly, and that functional can close a real gap."]}, "run_times": {"this_property": ["Our DFT code, r²SCAN single point with Bader charges (14 atoms, 225 k-points): 33 s on 16 vCPUs (Intel Xeon)."]}}